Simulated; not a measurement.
{"formula": "Sr3Mn2O8", "space_group": "R-3m", "property": "effective masses", "method": {"name": "r²SCAN+U without spin–orbit coupling or phonons, as the bare bands' conductivity masses, averaged over each edge's carriers at 300 K", "program": "The DFT code and BoltzTraP2 26.3.1"}, "notes": ["A carrier's mass is the harmonic mean over directions.", "The distance to the next band is the least at one k-point, among the states within 0.1 eV of the edge.", "The masses are averaged over magnetic domains.", "The moments are held in their order, which a real crystal may have lost at 300 K. Another order, even of nearly the same energy, can halve or double a heavy mass.", "Values are capped at 50 mₑ. A heavier mass is only rough, and the interpolation's noise can make it far too light.", "These masses can depend strongly on the U, and with the same U two codes differed by a quarter in one of our tests. Real carriers in such a crystal may hop as small polarons, which are left out.", "The remaining notes are on the crystal's structure and ground state.", "In our tests on oxides, the gap in r²SCAN with a U missed measured ones by 0.5 eV on average, and was about as often too wide as too narrow.", "r²SCAN+U can choose the wrong magnetic order, or give one to a crystal that really has none."], "caution": "Some of these results are doubtful; see the notes after them.", "structure": {"cell": {"a": 5.523, "c": 20.246}, "sites": [["Sr", "3a", 0, 0, 0], ["Sr", "6c", 0, 0, 0.2044], ["Mn", "6c", 0, 0, 0.4062], ["O", "6c", 0, 0, 0.3238], ["O", "18h", 0.1661, 0.8339, 0.5651]], "relaxed_in": "r²SCAN+U (U = 1.7 eV on Mn)", "starting_structure": "a guess, made by putting other elements into another crystal's structure, and relaxing or resizing it with learned potentials"}, "values": {"electron_mass_mₑ": 3.7, "electron_masses_by_direction_mₑ": {"in the ab plane": 2.7, "along c": 14}, "electron_density_of_states_mass_mₑ": 9.0, "effective_density_of_conduction_states_at_300_K_per_cm3": 6.8e+20, "distance_to_the_next_conduction_band_of_its_spin_eV": 0.0, "hole_mass_mₑ": 8.8, "hole_masses_by_direction_mₑ": {"in the ab plane": 6.2, "along c": "over 50"}, "hole_density_of_states_mass_mₑ": 10, "effective_density_of_valence_states_at_300_K_per_cm3": 8.3e+20, "distance_to_the_next_valence_band_of_its_spin_eV": 0.01}, "ground_state": {"method": "r²SCAN+U", "program": "dft", "energy_above_hull_meV_per_atom": 30, "magnetic_order": "antiferromagnetic"}, "notes_on_the_results": {"notes": ["Holes: 6.21 mₑ in the ab plane and 57 along c, with a harmonic mean of 8.83. Their density-of-states mass, with all bands and valleys, is 10.3 mₑ. At the edge's own wavevector, the next band of its spin lies 0.10 eV lower. Among the states within 0.1 eV of the edge, that vertical distance falls to about 0.01 eV.", "The magnetic cell is twice as large as the crystal's primitive cell. That folds the bands, so the next band can be the same one, brought from another wavevector.", "A check of the slopes at some points suggests that the interpolation makes the holes about 9% too heavy."], "on_the_method": {"known_error": "We have no test on magnets or on bands as narrow as its electrons' and holes', whose masses depend strongly on the functional and the U, and whose real carriers often hop as small polarons."}}, "run_times": {"this_property": ["r²SCAN+U single point with band energies, 6 runs (26 atoms, 128 k-points, spin-polarised): from 25 s (bands at 20 k-points) to 79 s (bands at 320 k-points) on 16 vCPUs (AMD EPYC), summing to 5.1 min.", "BoltzTraP2, band interpolation and Boltzmann transport (26 atoms, 20 bands, 334 irreducible k-points): 8 s on 4 vCPUs (Intel Xeon).", "Together these used 83 vCPU-minutes."]}}